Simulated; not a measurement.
{"formula": "CdC4N2H4Cl2", "space_group": "C2/m", "property": "self-trapping of a carrier as a small polaron", "of": {"carrier": "hole"}, "method": {"name": "r²SCAN+rVV10 supercell at one k-point, searched from several distortions in PBEsol, with the carrier's self-interaction avoided by taking its energy from an orbital of the distorted, neutral cell and its forces from a run with a twentieth of it, and corrected for the cell's size", "program": "VASP 6.6.1, with our DFT code for the permittivities, and pydefect 0.10.1 for the correction", "known_error": "In 34 cases in oxides and halides, of which only three were free holes, it agreed with measurement on whether a carrier traps itself."}, "notes": ["The remaining notes are on the crystal's structure and ground state.", "The gap in r²SCAN+rVV10 is typically 20 to 30% too narrow, by our tests."], "caution": "Some of these results are doubtful; see the notes after them.", "structure": {"cell": {"a": 11.722, "b": 7.524, "c": 3.725, "beta": 94.37}, "sites": [["Cd", "2a", 0, 0, 0], ["C", "8j", 0.0912, 0.4078, 0.9104], ["N", "4g", 0, 0.3164, 0], ["H", "8j", 0.1647, 0.3332, 0.8348], ["Cl", "4i", 0.1578, 0, 0.537]], "relaxed_in": "r²SCAN+rVV10", "starting_structure": "a measured one from the Crystallography Open Database"}, "values": {"trapping_energy_eV": null}, "ground_state": {"method": "r²SCAN+rVV10", "program": "our DFT code", "energy_above_hull_meV_per_atom": 196, "magnetic_order": "none"}, "notes_on_the_results": {"notes": ["The supercell has 78 atoms, and its images lie 9.9 Å apart. In that cell, at one mean-value k-point, away from Γ, VASP relaxed six starting distortions with PBEsol, and then with r²SCAN+rVV10 the two lowest that stayed localised. In r²SCAN+rVV10, at that k-point, the undistorted cell's highest filled orbital is 35% on Cl, 29% on N, 16% on C, 12% on Cd and 7% on H, counting only what lies within spheres about the atoms. The hole's level is the energy of the highest filled orbital of the distorted, neutral cell.", "The numbers below aren't settled, and the hole may not be trapped at all, since it is spread over many atoms, and bound only by the correction for the cell's size.", "The hole traps itself, and gains 0.19 eV over a free one at the valence-band top. Its level lies 0.79 eV above that edge, and the distortion costs 0.60 eV of that.", "20% of its orbital is on one N, with 20% on another N and 24% in all on four C nearby. The first N's 2 bonds to C, of 1.34 Å, shorten by 0.02 Å, and its bond to Cd, of 2.38 Å, lengthens by 0.18 Å.", "These energies already include pydefect's correction for the cell's small size, mostly for the ions' polarisation beyond it. It lowers the hole's energy by 0.26 eV and deepens its level by 0.48 eV, but those parts depend on the supercell, and only the totals belong to the crystal. The correction uses a high-frequency permittivity of 2.8 to 3.4 by axis, and a static permittivity of 4.3 to 5.3 by axis.", "Other starting structures left the hole on a pair of Cl that were 3.71 Å apart, 0.07 eV higher (too little to tell which is truly lower). A lower state may have been missed, since the starting structures covered not the site of C.", "Hopping barrier: not settled, since at a hop's midpoint the carrier spreads too far for this cell to show whether it is still bound."]}, "run_times": {"this_property": ["Our DFT code, r²SCAN single point, 2 runs (13 atoms): 7 s (54 k-points) and 14 s (240 k-points) on 4 vCPUs (AMD EPYC).", "Our DFT code, r²SCAN single point with band energies (13 atoms, 54 k-points, bands at 118 k-points): 6 s on 16 vCPUs (AMD EPYC).", "Our DFT code, r²SCAN single point with band energies, 2 runs (13 atoms, 54 k-points): 6 s (bands at 35 k-points) and 6 s (bands at 15 k-points) on 4 vCPUs (AMD EPYC).", "Our DFT code, r²SCAN DFPT Γ-point phonons, permittivity and Born charges with their ground state (13 atoms, 54 k-points, further k-points of its own for the field's response): 19 s on 16 vCPUs (AMD EPYC).", "pydefect, finite-size charge corrections, 6 runs: 4 to 8 s each on 4 vCPUs (AMD EPYC), summing to 36 s."]}}